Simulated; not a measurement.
{"what": "the C 1s and Si 2p XPS lines at a defect", "defect": "interstitial H", "place": "1.2 Å into the amorphous SiO₂ from interface 1, the Si face, (0001), of 4H-SiC under SiO₂", "stack": "SiO₂ on the polar faces of 4H-SiC", "series": ["XPS lines: interstitial H in a stack of SiO₂ on the polar faces of 4H-SiC, by its depth at interface 1, the Si face, (0001), of 4H-SiC under SiO₂"], "model": "The clean cell has 282 atoms and is 11.1 × 11.1 Å in the plane. It repeats 15 Å of 4H-SiC and 11 Å of amorphous SiO₂, with no vacuum. In the plane the 4H-SiC has r²SCAN's lattice constant (a = 3.078 Å). The film is one small, fully bonded network of about 2.2 g/cm³, which stands in for the glass. Interface 1 has 11 Si–O bonds to the film, with one C adatom on three Si. Interface 2 has eight C–Si and three C–O bonds to the film. The cell is one of 48 networks that were annealed by switching bonds under a model of springs, with eight H atoms on chosen sorts of site. The learned potential PET-MAD relaxed the lowest, and r²SCAN chose among eight for a low energy, a clean gap, a small field in the channel and a usual density. The cell was aged until 47 anneals and pushes with PET-MAD proposed nothing that r²SCAN put 0.01 eV lower. r²SCAN then relaxed its atoms and its period. A real interface has many local structures, and this is only one.", "method": "XPS binding energies by ΔSCF in VASP 6.6.1, with plane waves to 420 eV and PAW potentials, in the screened hybrid HSE06, the meta-GGA r²SCAN and the GGA PBEsol, each self-consistent. A binding energy is the total energy with one core electron taken from one atom, less the ground state's, with the atoms held. The valence electrons relax about the hole. The hole is spherical and has no spin, and the other core electrons are frozen, so there are no multiplets, spin–orbit splittings, satellites or widths. The structures were relaxed beforehand in our DFT code's HSE06. The runs have the one k-point (¼, ¼, ¼). The electron leaves the cell, and the hole's periodic images are removed by this study's own solution of Komsa and Pasquarello's model, with the layers' calculated optical permittivities. That leaves a lone hole at its nearest interface, with the thick layer on each side going on for ever, and with any layer of under 8.5 Å between them as it is. No layer has free carriers. The defect has the lowest form that a search found near its site, from starts that were built by rule or proposed by learned potentials. It's named as it was built, and its bonds show what it became. Only a few of the added and near atoms have a hole. Most near ones were picked for a bond to an added atom or for the largest change of their potential in our DFT code, so they aren't typical. Each charge has the spin that a search for lower electronic states found in our DFT code, and keeps it with the hole. Of the charges that stayed at the defect, those given are up to three that HSE06 has lowest as the Fermi level crosses the gap of 4H-SiC, with the one at its top, and the neutral one of a bare O vacancy. None under −4 was tried, and those over +4 only for some impurities and added protons. The defect's own images are removed by that model too, with static permittivities, and its cell is lined up with the clean stack at the far atoms. The PAW files are C, H, O and Si_GW. VASP's warning from BRMIX comes once, as a charged cell's run starts from neutral atoms' densities, and is harmless there. Where mixing didn't settle, a run went on by direct minimisation, and any error from FEXCP is that first try's.", "known_errors": "Against measurements, this study's HSE06 values (r²SCAN's at metals) were off on average by 0.32 eV (28.4%) in 55 shifts of atoms at interfaces or defects (with the right sign in 50 of the 51 of 0.3 eV or more), 0.33 eV (12.1%) in 16 shifts between layers (with the right sign in 16 of the 16 of 0.3 eV or more) and 0.42 eV (42% of a typical shift of 1 eV) in 38 lines counted from another element's or from a metal's Fermi level. Our marks are 25% with nine right signs in ten for each of the first two groups, and 0.5 eV for the third. By those, the first misses. Without GeO₂'s values, whose miss led us to change Ge's PAW file, the first group was 0.29 eV (26.6%) off, and the first misses. 49 more measured values have no calculated one. A measured peak's assignment to a bonding is itself often inferred, and some were measured on another shell, as Ga's and Ge's 3d. Of the shifts in the first two groups, Si's 36 were 0.20 eV (10.8%) off. As a test of the frozen core, HSE06's shifts between gas molecules were set against all-electron ΔSCF in PySCF: C 1s was, on average over 6 shifts, 0.09 eV (2%) off, mostly too large; Si 2p was, on average over 5 shifts, 0.26 eV (12%) too large. In r²SCAN, a cell of twice the area moved six shifts in three clean stacks by up to 0.04 eV (4% of a shift of 1 eV), and a 4 × 4 mesh of k-points by up to 0.01. A shift between two layers includes this model's interface dipole. Its error can only be judged from the band offsets, which have the functional's own error too. In our DFT code's HSE06 its barrier for holes from 4H-SiC into amorphous SiO₂, at its (0001) face, is 0.64 eV (23%) under the median of 4 laboratories' measurements, which span 1.1 eV. Over this study's defects the size checks average 0.02, 0.03 and 0.07 eV at charges 0, ±1 and ±2 (about 9, 3 and 6% of the initial-state changes), though far-reaching forms have none. At ±3 and ±4, where few have one, the correction for the defect's images averages 0.4 eV (25%). No higher charge has one, so those are the least sure. ", "notes": ["With the defect in charge −1, C181 lies 1.4 Å from its own site in the clean stack.", "An unpaired electron splits the lines of the atoms that it lies on, and the values are of the mean.", "No value is given where the hole pulls an empty level under the filled ones, and draws electrons into it, which sudden photoemission need not do. That is so in r²SCAN and PBEsol for Si176 in charge +1, and in PBEsol for Si176 in charge 0."], "conventions": "A shift is positive where the binding energy is higher, and counts from a layer's mean line in the clean stack: C 1s and Si 2p from that of the 4H-SiC. A mean line is that of the layer's regular inner atoms, with their mean initial state and the mean screening of up to three of them. A shift's initial-state part is that of the core's Kohn–Sham level in the ground state, and its final-state part is the rest, which comes from how the hole is screened. Each binding energy is calculated as a difference from the same line in a gas, and put on an absolute scale by the measured C 1s at 290.91 eV in CH₄ (as given in Huang, J. Chem. Theory Comput., 20, 7990, 2024) and Si 2p at 107.3 eV in SiH₄ (as given in Ozaki, arXiv:1607.05544, 2016). A shift uses no measured value. The valence edge of 4H-SiC is its bulk's, at the layer's middle in the clean stack, in each functional's own bands, and a crystal's includes spin–orbit coupling. Its distance from this cell's last filled level is our DFT code's, with r²SCAN's for PBEsol. A measurement from the Fermi level is higher by that level's height over the edge. An IAO charge is an atom's charge in our DFT code's intrinsic atomic orbitals, in HSE06, without the hole. Atoms keep their numbers in the clean stack. A depth counts from the plane that divides two layers, which an interface's own atoms can lie on either side of. Interface 1 is the Si face, (0001), of 4H-SiC under SiO₂. Interface 2 is the C face, (000-1), of 4H-SiC under SiO₂. Added atoms follow the last. A change is an atom's binding energy with the defect, less its own in the clean stack. Places in Å count from the defect's centre, with z across the layers. A size check is what a cell of twice the area, relaxed again, would add to a line's initial-state part, going by the potential at that atom in our DFT code's HSE06. The values don't include it.", "mean_lines_of_the_clean_stack": [{"line": "Si 2p", "layer": "4H-SiC", "inner_atoms": 60, "of_which_a_hole_counts_in_the_mean": 1, "shift_eV": "the zero", "Si 2p binding energy from the valence edge of 4H-SiC, eV": {"HSE06": 99.22, "r²SCAN": 99.57, "PBEsol": 99.78}, "standard_deviation_of_their_initial_state_shifts_in_PBEsol_eV": 0.14, "slope_of_the_layer's_initial_state_shifts_along_z_in_PBEsol_eV_per_nm": -0.16, "part of the line that is screening by the other layers, in the continuum model, eV": 0.04}, {"line": "C 1s", "layer": "4H-SiC", "inner_atoms": 60, "of_which_a_hole_counts_in_the_mean": 1, "shift_eV": "the zero", "C 1s binding energy from the valence edge of 4H-SiC, eV": {"HSE06": 281.51, "r²SCAN": 281.81, "PBEsol": 282.26}, "standard_deviation_of_their_initial_state_shifts_in_PBEsol_eV": 0.1, "slope_of_the_layer's_initial_state_shifts_along_z_in_PBEsol_eV_per_nm": -0.16, "part of the line that is screening by the other layers, in the continuum model, eV": 0.04}, {"line": "Si 2p", "layer": "amorphous SiO₂", "inner_atoms": 13, "of_which_a_hole_counts_in_the_mean": 3, "shift_eV": {"HSE06": 2.51, "r²SCAN": 2.57, "PBEsol": 2.38}, "Si 2p binding energy from the valence edge of 4H-SiC, eV": {"HSE06": 101.73, "r²SCAN": 102.15, "PBEsol": 102.16}, "standard_deviation_of_their_initial_state_shifts_in_PBEsol_eV": 0.21, "slope_of_the_layer's_initial_state_shifts_along_z_in_PBEsol_eV_per_nm": 0.25, "part of the line that is screening by the other layers, in the continuum model, eV": -0.19}], "the_same_atoms_in_the_clean_stack": [{"atom": "C181", "place": "0.5 Å into the amorphous SiO₂ from interface 1", "bonds_angstrom": {"H182": 1.086, "Si178": 1.994, "Si176": 2.006, "Si175": 2.01}, "iao_charge": -0.78, "C 1s shift, eV": {"HSE06": 0.44, "r²SCAN": 0.44, "PBEsol": 0.34}, "parts_of_PBEsol's_shift_eV": {"initial_state": 0.54, "final_state": -0.2}}, {"atom": "Si176", "place": "0.9 Å into the 4H-SiC from interface 1", "bonds_angstrom": {"C160": 1.836, "C163": 1.92, "C158": 1.927, "C181": 2.006}, "iao_charge": 0.99, "Si 2p shift, eV": {"HSE06": -0.03, "r²SCAN": -0.03, "PBEsol": -0.02}, "parts_of_PBEsol's_shift_eV": {"initial_state": -0.04, "final_state": 0.02}}, {"atom": "C160", "place": "1.9 Å into the 4H-SiC from interface 1", "bonds_angstrom": {"Si145": 1.723, "Si176": 1.836, "Si178": 1.838, "Si175": 1.841}, "iao_charge": -1.12, "C 1s shift, eV": {"HSE06": -1.36, "r²SCAN": -1.33, "PBEsol": -1.26}, "parts_of_PBEsol's_shift_eV": {"initial_state": -1.46, "final_state": 0.2}}], "with_the_defect": [{"charge": "+1", "net_spin_moment_mu_B": 0, "Fermi levels at which our DFT code's HSE06 has it lowest of the charges that stayed at the defect, in eV over the valence edge of 4H-SiC where that layer comes nearest, in a gap of 3.13 eV": [0.0, 1.62], "place": "1.1 Å into the amorphous SiO₂ from interface 1", "new_bonds_angstrom": {"C181–H283": 1.1}, "broken_bonds_angstrom": {"Si176–C181": 3.28}, "atoms_with_a_hole": [{"atom": "C181", "which": "bonded to the added H", "place": "0.7 Å into the amorphous SiO₂ from interface 1", "bonds_angstrom": {"H182": 1.084, "H283": 1.098, "Si178": 1.945, "Si175": 1.979}, "iao_charge": -0.8, "C 1s shift, eV": {"HSE06": 0.93, "r²SCAN": 0.97, "PBEsol": 0.78}, "parts_of_PBEsol's_shift_eV": {"initial_state": 0.48, "final_state": 0.3}, "change_eV": {"HSE06": 0.5, "r²SCAN": 0.54, "PBEsol": 0.44}, "parts_of_PBEsol's_change_eV": {"initial_state": -0.05, "final_state": 0.49}, "size_check_eV": 0.01}, {"atom": "Si176", "which": "2.9 Å from the defect's centre", "place": "1.3 Å into the 4H-SiC from interface 1", "bonds_angstrom": {"C160": 1.775, "C163": 1.794, "C158": 1.798}, "bond_angles_degrees": [116, 118, 119], "iao_charge": 1.19, "Si 2p shift, eV": {"HSE06": 1.13}, "change_eV": {"HSE06": 1.16}, "size_check_eV": 0.03}, {"atom": "C160", "which": "2.8 Å from the defect's centre", "place": "1.6 Å into the 4H-SiC from interface 1", "bonds_angstrom": {"Si176": 1.775, "Si145": 1.827, "Si178": 1.867, "Si175": 1.872}, "iao_charge": -1.09, "C 1s shift, eV": {"HSE06": 0.25, "r²SCAN": 0.25, "PBEsol": 0.21}, "parts_of_PBEsol's_shift_eV": {"initial_state": 0.14, "final_state": 0.07}, "change_eV": {"HSE06": 1.61, "r²SCAN": 1.58, "PBEsol": 1.48}, "parts_of_PBEsol's_change_eV": {"initial_state": 1.6, "final_state": -0.12}, "size_check_eV": 0.02}], "near_atoms_angstrom": {"H283": [0.0, 0.0, 0.0], "C181": [0.73, -0.68, -0.45], "H182": [1.3, -1.13, 0.37], "Si178": [1.66, 0.23, -1.89], "Si175": [-0.2, -1.72, -1.85], "C160": [0.04, -0.1, -2.75], "O244": [0.06, -0.74, 2.71], "Si176": [-1.2, 1.12, -2.39], "O224": [-2.38, 0.82, 1.84], "O230": [-3.01, -0.8, -0.25], "O278": [-1.19, -2.74, 1.52], "O247": [0.3, 1.96, 2.89], "Si200": [-0.05, -2.36, 2.6], "O277": [0.85, 3.4, -0.35], "Si205": [-3.45, 0.44, 0.7], "H191": [1.71, -2.9, 1.3], "Si203": [0.05, 0.56, 3.68]}, "PBEsol's initial-state changes of the near atoms' lines, with no hole, eV": {"C181 1s": -0.05, "Si178 2p": 0.53, "Si175 2p": 0.6, "C160 1s": 1.6, "O244 1s": 0.24, "Si176 2p": 1.09, "O224 1s": 0.35, "O230 1s": 0.48, "O278 1s": 0.25, "O247 1s": 0.25, "Si200 2p": 0.25, "O277 1s": 0.44, "Si205 2p": 0.35, "Si203 2p": 0.26}}, {"charge": "0", "net_spin_moment_mu_B": 1, "hirshfeld_spins_in_dft's_HSE06": {"Si176": 0.53}, "Fermi levels at which our DFT code's HSE06 has it lowest of the charges that stayed at the defect, in eV over the valence edge of 4H-SiC where that layer comes nearest, in a gap of 3.13 eV": [1.63, 2.79], "place": "1.2 Å into the amorphous SiO₂ from interface 1", "new_bonds_angstrom": {"C181–H283": 1.09}, "broken_bonds_angstrom": {"Si176–C181": 3.14}, "atoms_with_a_hole": [{"atom": "C181", "which": "bonded to the added H", "place": "0.7 Å into the amorphous SiO₂ from interface 1", "bonds_angstrom": {"H182": 1.083, "H283": 1.094, "Si178": 1.945, "Si175": 1.98}, "iao_charge": -0.81, "C 1s shift, eV": {"HSE06": 0.23, "r²SCAN": 0.3, "PBEsol": 0.15}, "parts_of_PBEsol's_shift_eV": {"initial_state": -0.17, "final_state": 0.32}, "change_eV": {"HSE06": -0.2, "r²SCAN": -0.14, "PBEsol": -0.19}, "parts_of_PBEsol's_change_eV": {"initial_state": -0.71, "final_state": 0.52}, "size_check_eV": 0.0}, {"atom": "Si176", "which": "2.7 Å from the defect's centre", "place": "0.9 Å into the 4H-SiC from interface 1", "bonds_angstrom": {"C160": 1.856, "C163": 1.87, "C158": 1.875}, "bond_angles_degrees": [109, 111, 112], "iao_charge": 0.76, "Si 2p shift, eV": {"HSE06": -0.42, "r²SCAN": -0.48}, "change_eV": {"HSE06": -0.39, "r²SCAN": -0.44}, "size_check_eV": 0.0}, {"atom": "C160", "which": "2.8 Å from the defect's centre", "place": "1.6 Å into the 4H-SiC from interface 1", "bonds_angstrom": {"Si145": 1.789, "Si178": 1.852, "Si176": 1.856, "Si175": 1.856}, "iao_charge": -1.09, "C 1s shift, eV": {"HSE06": -0.73, "r²SCAN": -0.71, "PBEsol": -0.67}, "parts_of_PBEsol's_shift_eV": {"initial_state": -0.77, "final_state": 0.1}, "change_eV": {"HSE06": 0.63, "r²SCAN": 0.62, "PBEsol": 0.6}, "parts_of_PBEsol's_change_eV": {"initial_state": 0.69, "final_state": -0.09}, "size_check_eV": 0.0}], "near_atoms_angstrom": {"H283": [0.0, 0.0, 0.0], "C181": [0.72, -0.67, -0.48], "H182": [1.31, -1.14, 0.29], "Si178": [1.59, 0.26, -1.95], "Si175": [-0.24, -1.66, -1.91], "Si176": [-1.24, 1.16, -2.12], "O244": [0.02, -0.7, 2.66], "C160": [-0.02, -0.05, -2.81], "O224": [-2.43, 0.85, 1.78], "O230": [-3.12, -0.79, -0.3], "O278": [-1.25, -2.7, 1.47], "Si200": [-0.1, -2.32, 2.54], "O247": [0.25, 2.01, 2.84], "H191": [1.64, -2.88, 1.24], "O277": [0.81, 3.46, -0.4], "Si205": [-3.49, 0.49, 0.63], "Si203": [-0.01, 0.6, 3.62]}, "PBEsol's initial-state changes of the near atoms' lines, with no hole, eV": {"C181 1s": -0.71, "Si178 2p": -0.05, "Si175 2p": 0.02, "Si176 2p": -0.33, "O244 1s": -0.03, "C160 1s": 0.69, "O224 1s": 0.0, "O230 1s": 0.03, "O278 1s": 0.01, "Si200 2p": 0.02, "O247 1s": -0.01, "O277 1s": 0.02, "Si205 2p": 0.01, "Si203 2p": 0.0}}, {"charge": "−1", "net_spin_moment_mu_B": 0, "Fermi levels at which our DFT code's HSE06 has it lowest of the charges that stayed at the defect, in eV over the valence edge of 4H-SiC where that layer comes nearest, in a gap of 3.13 eV": [2.8, 3.13], "place": "0.6 Å into the amorphous SiO₂ from interface 1", "new_bonds_angstrom": {"Si166–C181": 2.13, "Si176–H283": 1.48}, "broken_bonds_angstrom": {"Si176–C181": 3.46}, "atoms_with_a_hole": [{"atom": "C181", "which": "3.1 Å from the defect's centre", "place": "0.5 Å into the amorphous SiO₂ from interface 1", "bonds_angstrom": {"H182": 1.079, "Si178": 1.894, "Si175": 1.902, "Si166": 2.132}, "iao_charge": -0.94, "C 1s shift, eV": {"HSE06": -1.42, "r²SCAN": -1.36, "PBEsol": -1.31}, "parts_of_PBEsol's_shift_eV": {"initial_state": -1.22, "final_state": -0.09}, "change_eV": {"HSE06": -1.86, "r²SCAN": -1.79, "PBEsol": -1.66}, "parts_of_PBEsol's_change_eV": {"initial_state": -1.76, "final_state": 0.1}, "size_check_eV": 0.0}, {"atom": "Si176", "which": "bonded to the added H", "place": "0.9 Å into the 4H-SiC from interface 1", "bonds_angstrom": {"H283": 1.485, "C160": 1.846, "C163": 1.875, "C158": 1.882}, "iao_charge": 0.92, "Si 2p shift, eV": {"HSE06": -0.77, "r²SCAN": -0.75, "PBEsol": -0.72}, "parts_of_PBEsol's_shift_eV": {"initial_state": -0.94, "final_state": 0.22}, "change_eV": {"HSE06": -0.74, "r²SCAN": -0.71, "PBEsol": -0.7}, "parts_of_PBEsol's_change_eV": {"initial_state": -0.9, "final_state": 0.2}, "size_check_eV": 0.05}, {"atom": "C160", "which": "2.7 Å from the defect's centre", "place": "1.6 Å into the 4H-SiC from interface 1", "bonds_angstrom": {"Si145": 1.785, "Si176": 1.846, "Si178": 1.864, "Si175": 1.872}, "iao_charge": -1.09, "C 1s shift, eV": {"HSE06": -1.3, "r²SCAN": -1.27, "PBEsol": -1.19}, "parts_of_PBEsol's_shift_eV": {"initial_state": -1.35, "final_state": 0.16}, "change_eV": {"HSE06": 0.06, "r²SCAN": 0.06, "PBEsol": 0.07}, "parts_of_PBEsol's_change_eV": {"initial_state": 0.11, "final_state": -0.04}, "size_check_eV": 0.02}], "near_atoms_angstrom": {"H283": [0.0, 0.0, 0.0], "Si176": [-0.08, 0.04, -1.48], "O224": [-1.29, -0.27, 2.38], "Si205": [-2.35, -0.63, 1.22], "C160": [1.13, -1.16, -2.2], "C163": [0.32, 1.79, -2.05], "C158": [-1.81, -0.45, -2.05], "O230": [-2.0, -1.91, 0.3], "O257": [-2.79, 0.61, 0.26], "O277": [1.95, 2.37, 0.19], "C181": [2.21, -2.15, -0.09], "O222": [-0.59, 3.02, 0.3], "Si178": [2.76, -0.85, -1.36], "Si175": [0.9, -2.79, -1.32], "H182": [2.29, -2.13, 0.98], "Si170": [-2.19, -2.13, -1.33], "Si179": [2.03, 2.25, -1.44]}, "PBEsol's initial-state changes of the near atoms' lines, with no hole, eV": {"Si176 2p": -0.9, "O224 1s": -0.36, "Si205 2p": -0.34, "C160 1s": 0.11, "C163 1s": -0.67, "C158 1s": -0.64, "O230 1s": -0.39, "O257 1s": -0.37, "O277 1s": -0.4, "C181 1s": -1.76, "O222 1s": -0.38, "Si178 2p": -0.82, "Si175 2p": -0.81, "Si170 2p": -0.43, "Si179 2p": -0.43}}], "agreement_of_the_functionals_on_the_changes": {"margin": 0.1, "all methods": {"on_each_atom's_sign": {"agree": 7, "disagree": 0, "too_close_to_tell": 1}, "on_each_pair's_order": {"agree": 27, "disagree": 0, "too_close_to_tell": 1}}, "r²SCAN against HSE06": {"on_each_atom's_sign": {"agree": 7, "disagree": 0, "too_close_to_tell": 1}, "on_each_pair's_order": {"agree": 27, "disagree": 0, "too_close_to_tell": 1}, "mean_difference": 0.0138, "mean_absolute_difference_as_percent_of_the_mean_size": 4.8, "mean_absolute_difference_in_changes_between_atoms_as_percent_of_their_mean_size": 4.3}, "PBEsol against HSE06": {"on_each_atom's_sign": {"agree": 6, "disagree": 0, "too_close_to_tell": 1}, "on_each_pair's_order": {"agree": 21, "disagree": 0}, "mean_difference": 0.00571, "mean_absolute_difference_as_percent_of_the_mean_size": 8.6, "mean_absolute_difference_in_changes_between_atoms_as_percent_of_their_mean_size": 8.9}}, "median minutes for one hole on 32 CPUs, with each functional starting from the last one's orbitals": {"PBEsol": 2.9, "r²SCAN": 4.0, "HSE06": 18.1}, "run_times": ["single points of the ground state in VASP, in PBEsol, then r²SCAN, then HSE06, 4 runs (282 to 283 atoms): 1,246 to 3,035 s each on 32 vCPUs (AMD EPYC, Intel Xeon).", "single points with a core hole in VASP, in PBEsol, then r²SCAN, then HSE06, 17 runs (282 to 283 atoms): 1,067 to 4,822 s each on 32 vCPUs (AMD EPYC, Intel Xeon).", "single points with a core hole in VASP, in PBEsol, then r²SCAN, 2 runs (283 atoms): 1,176 to 1,645 s each on 32 vCPUs (AMD EPYC, Intel Xeon).", "single points with a core hole and no empty bands in VASP, from PBEsol's ground state, in PBEsol, then r²SCAN (283 atoms): 638 s on 32 vCPUs (AMD EPYC)."]}